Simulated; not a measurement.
{"formula": "TiGeSe4", "space_group": "Cmc2_1", "property": "band gap", "method": {"name": "HSE06, without phonons or spin–orbit coupling, but for the values that name the coupling", "program": "dft"}, "notes": ["Coordinates of k are in the reciprocal axes of the conventional cell."], "values": {"band_gap_eV": 0.94, "gap_type": "indirect", "valence_top_at": "zone-boundary point k = (0, 1, 0)", "conduction_bottom_at": "zone-boundary point k = (0, 0, 0.5)", "least_direct_gap_eV": 1.02, "least_direct_gap_at": "zone-boundary point k = (0, 1, 0)", "band_gap_with_spin_orbit_eV": 0.92}, "structure": {"cell": {"a": 3.61, "b": 14.987, "c": 10.16}, "sites": [["Ti", "4a", 0, 0.1541, 0], ["Ge", "4a", 0, 0.2756, 0.1943], ["Se", "4a", 0, 0.1175, 0.7303], ["Se", "4a", 0, 0.2277, 0.4255], ["Se", "4a", 0, 0.3993, 0.6758], ["Se", "4a", 0, 0.4727, 0.4744]], "relaxed_in": "r²SCAN+rVV10", "starting_structure": "a calculated one from the Alexandria database"}, "ground_state": {"method": "r²SCAN+rVV10", "program": "dft", "energy_above_hull_meV_per_atom": 49, "band_gap_eV": 0.4, "magnetic_order": "none"}, "notes_on_the_results": {"notes": ["The gap with spin–orbit coupling is HSE06's, less the 0.02 eV that the coupling takes from the gap in r²SCAN on this structure."], "on_the_method": {"known_error": "In our tests on 27 semiconductors to which it gave under 1 eV, HSE06 missed the measured gap by 0.2 eV on average."}}, "run_times": {"this_property": ["HSE06 single point with band energies (12 atoms, 81 k-points, bands at 4 k-points): 2.4 min on 16 vCPUs (Intel Xeon).", "HSE06 single point (12 atoms, 81 k-points): 3.0 min on 16 vCPUs (AMD EPYC).", "r²SCAN single point, 2 runs (12 atoms): 14 s (40 k-points) and 28 s (144 k-points) on 4 vCPUs (AMD EPYC).", "r²SCAN single point with band energies (12 atoms, 120 k-points, bands at 100 k-points): 17 s on 16 vCPUs (AMD EPYC).", "r²SCAN single point with band energies, 2 runs (12 atoms, 120 k-points): 25 s (bands at 8 k-points) and 35 s (bands at 7 k-points) on 4 vCPUs (AMD EPYC).", "r²SCAN+SOC single point with band energies (12 atoms, 81 k-points, with a search for the band edges over many further k-points): 68 s on 16 vCPUs (AMD EPYC).", "Together these used 1.9 vCPU-hours.", "Of these, the runs added for a study of the band edges with spin–orbit coupling (methods run: r²SCAN, r²SCAN+SOC) used 29 vCPU-minutes.", "A calculation may also rest on runs that weren't added for it."]}}